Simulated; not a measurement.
{"formula": "Y8C3NSe4", "space_group": "R-3m", "property": "orbital make-up of the electronic states", "method": {"name": "r²SCAN, with Löwdin's projections of the states", "program": "our DFT code", "known_error": "In our tests on 61 crystals, our DFT code and VASP agreed within 0.05 eV on a centre and 1 point on a share nine times in ten, but another choice of orbitals often changes a share by 10 to 60% of itself, and typically moves a centre by 0.1 eV, or by 0.3 for an early metal's d and 0.7 for a metal's p."}, "notes": ["Our DFT code projects the states on free atoms' orbitals, made orthogonal by Löwdin's method, and our own script averages over energy, so counts and shares are approximate.", "A shell's centre is the mean energy of the middle 80% of its filled states, over all its element's atoms, and its marks are the means around their 10% and 90% points. Its count includes its share of the bonds, so a formally empty shell has one too.", "What a shell has below the lowest energy that is counted, as in the 2s bands of N, O and F, is left out, so its count can be short.", "Energies are from the Fermi level, and states are counted down to −12 eV. A shell may have gaps between its marks, so its centre is a mean and needn't be a level. Weight in a distant band can pull a mark far out, and the centre too.", "Densities of states are of both spins, and are converged to about 5%, except beside narrow peaks and in dips. Those at the Fermi level are averaged over about 0.1 eV, so beside a steep edge they take in its tail.", "The rest of the states lies in shells that aren't named, such as most elements' outer s, or in no orbital, as between the atoms. Most metals' empty p shells aren't projected on, so their neighbours' counts and shares take in part of that weight.", "The d shell of Y is wide enough to take in part of the neighbours' states, so its weight in the filled states and at the Fermi level can be too high.", "These states are calculated without spin–orbit coupling, which would split Se 4p."], "structure": {"cell": {"a": 7.491, "c": 19.578}, "sites": [["Y", "6c", 0, 0, 0.2352], ["Y", "18h", 0.166, 0.834, 0.0992], ["C", "9d", 0.5, 0, 0.5], ["N", "3b", 0, 0, 0.5], ["Se", "3a", 0, 0, 0], ["Se", "9e", 0.5, 0, 0]], "relaxed_in": "r²SCAN", "starting_structure": "a calculated one from the Alexandria database"}, "values": {"filled_shells": {"Y 4d": {"electrons_per_atom": 1.7, "centre_eV": -3.08, "lower_mark_eV": -7.0, "upper_mark_eV": -1.3}, "C 2p": {"electrons_per_atom": 3.4, "centre_eV": -1.96, "lower_mark_eV": -2.9, "upper_mark_eV": -1.5}, "N 2p": {"electrons_per_atom": 4.2, "centre_eV": -3.34, "lower_mark_eV": -4.1, "upper_mark_eV": -2.6}, "Se 4p": {"electrons_per_atom": 4.7, "centre_eV": -4.17, "lower_mark_eV": -5.4, "upper_mark_eV": -2.6}}, "states_at_the_fermi_level_per_eV_per_atom": 0.15, "mean_states_per_eV_per_atom_in_ranges_from_the_fermi_level": {"−1.5 to 0 eV": 0.097, "−0.3 to 0 eV": 0.13, "0 to 0.3 eV": 0.21, "0 to 1.5 eV": 0.28}, "shares_at_the_fermi_level_percent": {"Y 4d": 85, "C 2p": 6, "Se 4p": 5, "N 2p": 1, "the rest": 3}, "states_at_the_fermi_level_per_eV_per_atom_of_its_element": {"Y 4d": 0.26, "C 2p": 0.046, "N 2p": 0.023, "Se 4p": 0.034}}, "ground_state": {"method": "r²SCAN", "program": "our DFT code", "energy_above_hull_meV_per_atom": 4, "magnetic_order": "none"}, "notes_on_the_results": {"notes": ["Within 1.5 eV of the Fermi level the density of states, per eV and atom and averaged over about 0.1 eV, is highest (0.62) at the lower end of that range. Within 1.5 eV of the Fermi level it is lowest (0.005) at −0.85 eV."]}, "run_times": {"this_property": ["Our DFT code, r²SCAN single point with density of states (16 atoms, 6×6×6 k-mesh, 11×11×11 k-mesh for the density of states): 34 s on 16 vCPUs (AMD EPYC)."]}}